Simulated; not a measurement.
{"formula": "CaAu4Zn2Sn", "space_group": "R-3m", "property": "Mössbauer parameters", "of": {"nucleus": "119Sn"}, "method": {"name": "r²SCAN", "program": "dft", "known_error": "In our tests its isomer shifts missed 27 measured ones by 0.12 mm/s on average, and its splittings were typically a quarter off, and too large for tin(II)."}, "notes": ["The parameters are for atoms at rest. Velocities are for the γ ray of 23.87 keV. The splitting has the sign of eQVzz, for the excited level's tabulated quadrupole moment Q of −132 mb (Stone, IAEA, INDC(NDS)-0833, 2021).", "The isomer shift is against CaSnO₃ or SnO₂, from the density at the nucleus by a straight line that is fitted to the measured shifts of 27 sites. How well it ranks similar crystals hasn't been tested.", "Spin–orbit coupling is left out, which can move the gradients at and beside Au and Sn. In our tests it moved some heavy elements' by next to nothing, and Bi's in Bi₂Se₃ by over half."], "values": {"sites": {"Sn": {"isomer_shift_mm_per_s": 2.36, "quadrupole_splitting_mm_per_s": -0.21, "Vzz_1e21_V_per_m2": 2.59, "asymmetry": 0, "Vzz_axis": "along c (towards a neighbouring Au)"}}}, "structure": {"cell": {"a": 4.368, "c": 29.508}, "sites": [["Ca", "3a", 0, 0, 0], ["Au", "6c", 0, 0, 0.1158], ["Au", "6c", 0, 0, 0.3953], ["Zn", "6c", 0, 0, 0.2554], ["Sn", "3b", 0, 0, 0.5]], "relaxed_in": "r²SCAN", "starting_structure": "a calculated one from the Alexandria database"}, "ground_state": {"method": "r²SCAN", "program": "dft", "energy_above_hull_meV_per_atom": 93, "magnetic_order": "none"}, "notes_on_the_results": {"notes": ["By Löwdin's projections, Sn's valence shell holds 1.78 s and 2.99 p electrons, of which the p orbital along the axis of Vzz holds 1.02 electrons, and the two across it 0.99 each on average. These counts move charge from anions to cations, so they compare only between sites with like neighbours, and to about 0.03 electron. In our tests an imbalance of under 0.2 electron followed the gradient poorly. In a few test crystals an s electron was worth about +3.6 mm/s of shift, and a p electron −0.4."]}, "run_times": {"this_property": ["r²SCAN single point with electric field gradients, 2 runs (8 atoms): 8 s (1,350 k-points) and 16 s (2,700 k-points) on 16 vCPUs (AMD EPYC).", "r²SCAN single point (8 atoms, 722 k-points): 21 s on 4 vCPUs (AMD EPYC).", "Together these used 7.8 vCPU-minutes."]}}